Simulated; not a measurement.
{"formula": "CsNaTeCl6", "space_group": "P312", "property": "relaxed structure and formation energy", "method": {"name": "r²SCAN+rVV10", "program": "dft"}, "notes": ["A learned potential took the relaxation's first steps, and DFT finished it. No distortion of lower symmetry was looked for, except any that an order of spins or orbitals brings, so the crystal may be unstable against one.", "The values with spin–orbit coupling rest on a further run, with no atom moved. All the others leave it out.", "The hull is built from a list of measured and predicted phases of these elements, in the same method. Most of those were relaxed by a learned potential and then loosely by DFT, which in a few left the potential's cell as it was.", "The formation energy is relative to bcc Cs, bcc Na, trigonal Te and Cl₂ molecules.", "Our list of phases has no other structure of this formula, so none was compared.", "The gap of a halide in r²SCAN+rVV10 is typically 25 to 35% too narrow, by our tests.", "With spin–orbit coupling a gap in r²SCAN+rVV10 is usually too narrow, so it needn't be nearer the real one than the gap without."], "values": {"formation_energy_eV_per_atom": -1.449, "energy_above_hull_meV_per_atom": 59, "cohesive_energy_eV_per_atom": 2.81, "band_gap_eV": 3.38, "gap_is_direct": false, "least_direct_gap_eV": 3.45, "density_g_per_cm3": 2.62, "volume_Å3_per_atom": 34.91, "magnetic_order": "none", "formation_energy_with_spin_orbit_eV_per_atom": -1.442, "band_gap_with_spin_orbit_eV": 3.02, "least_direct_gap_with_spin_orbit_eV": 3.09, "dimensions_of_bonding": 3, "is_polar": false, "nearest_neighbours_Å": {"Te–Cl": 2.56, "Na–Cl": 2.76, "Cs–Cl": 3.43}, "neighbours": {"Cs": "6 Cl at 3.43 Å [CsCl₆ octahedron, angles 80 to 103°]", "Na": "6 Cl at 2.76 Å [NaCl₆ octahedron, angles 79 to 95°]", "Te": "6 Cl at 2.56 Å [TeCl₆ octahedron, angles 86 to 95°]", "Cl": "1 Te at 2.56 Å, 1 Na at 2.76 Å and 1 Cs at 3.43 Å"}, "lowest_mixture_of_other_formulas": [{"formula": "Cs2TeCl6", "space_group": "Fm-3m", "share_of_atoms": 0.5, "formation_energy_eV_per_atom": -1.615, "structure_is_from": "the Materials Project"}, {"formula": "TeCl4", "space_group": "C2/c", "share_of_atoms": 0.278, "formation_energy_eV_per_atom": -0.803, "structure_is_from": "the Materials Project"}, {"formula": "NaCl", "space_group": "Fm-3m", "share_of_atoms": 0.222, "formation_energy_eV_per_atom": -2.147, "structure_is_from": "the Materials Project"}], "energy_above_that_mixture_meV_per_atom": 59}, "structure": {"cell": {"a": 6.929, "c": 7.557}, "sites": [["Cs", "1a", 0, 0, 0], ["Na", "1d", "1/3", "2/3", 0.5], ["Te", "1f", "2/3", "1/3", 0.5], ["Cl", "6l", 0.379, 0.0225, 0.697]], "relaxed_in": "r²SCAN+rVV10", "before_relaxation": {"source": "a calculated one from the Alexandria database", "space_group": "P312", "cell": {"a": 7.166, "c": 7.613}, "sites": [["Cs", "1a", 0, 0, 0], ["Na", "1d", "1/3", "2/3", 0.5], ["Te", "1f", "2/3", "1/3", 0.5], ["Cl", "6l", 0.3871, 0.0289, 0.6963]]}}, "notes_on_the_results": {"notes": ["Through its 6 Cl, Na shares edges with 3 Te. Through its 6 Cl, Te shares edges with 3 Na. That count leaves out Cs.", "No moments survive from a start with parallel spins.", "The band gap is indirect, from A to a point near k = (0.33, 0.33, 0.31). The least direct gap lies at a point near k = (0.33, 0.33, 0.31). Here k is in the reciprocal axes of the conventional cell."], "on_the_method": {"known_error": "On compounds with a large volume per atom in our tests, it missed measured formation enthalpies by 0.06 eV per atom and volumes by 1.7% on average. Its competing phases and elements may have used any of our builds. Put on one zero, their energies agreed within 0.13 meV per atom in nine of ten, but about one magnetic run in fifty ended in another state."}}, "run_times": {"relaxation_and_ground_state": ["The learned potential PET-MAD, first guess at the structure, which DFT may not use (9 atoms): 10 s on 4 vCPUs (AMD EPYC).", "r²SCAN+rVV10 single point, 3 runs (9 atoms): from 6 s (3×3×3 k-mesh) to 11 s (150 k-points) on 4 vCPUs (AMD EPYC), summing to 27 s.", "r²SCAN+rVV10 relaxation (9 atoms, 48 k-points, 7 steps): 13 s on 4 vCPUs (AMD EPYC).", "r²SCAN+rVV10 single point with band energies, 2 runs (9 atoms, 48 k-points): 11 s (bands at 23 k-points) and 13 s (bands at 34 k-points) on 4 vCPUs (AMD EPYC).", "r²SCAN+rVV10+SOC single point with band energies, 2 runs (9 atoms, 3×3×3 k-mesh): 6 s (with a search for the band edges over many further k-points) and 13 s (bands at 10 k-points) on 16 vCPUs.", "Together these used 10 vCPU-minutes."]}}